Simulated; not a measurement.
{"material": "amorphous ZnSnO₃", "defect": "interstitial C", "method": "These results are calculated by density functional theory, in the hybrid HSE06 unless a key names another functional. The film is modelled by 6 periodic cells, with no surface, which were chosen from 8 for a low energy and a wide gap. First the learned potential PET-MAD-S 1.6 quenched them from the melt at about 60 K/ps, with springs to keep hot anions from pairing. r²SCAN then aged each by keeping whichever of over 100 local disturbances lowered it, and r²SCAN+rVV10 relaxed it to zero stress. Plain r²SCAN then relaxed its atoms once more. Each site is a random hollow of a cell. The film only relaxes about the defect, and isn't melted or annealed with it, so an impurity that was there during growth may be bonded otherwise. The search can move the defect by a bond or more, and to another place at each charge. Our plane-wave PAW DFT code relaxed each charge at fixed volume and spin, first in r²SCAN (500 eV) from distorted starts and from the neighbouring charges' structures, and then in HSE06 (450 eV) from the best of those, at the k-point (¼, ¼, ¼), with Γ too for the band edges. Spin–orbit coupling and zero-point motion are left out. Charged cells have Kumagai and Oba's correction, and vertical levels that of Gake et al., both in our own code, with the film's dielectric constants from perturbation theory in r²SCAN, at Γ in one to three of its cells.", "known_error": "In our tests, mostly on vacancies, H and main-group guests in oxides and nitrides, a site's thermodynamic level in HSE06 moved by 0.05 eV in VASP at the same structures (root mean square), by 0.2 in a cell four times as large, and by 0.2 with 60% more starts, which moved a mean of six sites by 0.1. Most hardly moved, and a few by 1 eV or more. Those starts moved HSE06's vertical levels by 0.4 eV, and formation energies in both HSE06 and r²SCAN by 0.2, apart from two sites in Si₃N₄. Where we compared them, HSE06's gaps of such cells lay from about 1.5 eV under measured ones (SiO₂ and AlN) to about 1 over (Nb₂O₅), so whether a level near an edge is in a real film's gap isn't settled.", "check_against_measurements": "In HSE06, eleven vertical levels in amorphous oxides were 0.9 eV from measured absorption, photoemission and detrapping energies (root mean square), which misses our bar of 0.6, though an absorption also has the attraction that these leave out. The error in a change was 1.2 eV, against 2.1 for predicting none. HSE06's thermodynamic levels in two silicate glasses failed against redox potentials in melts: under 80% of pairs were in order, and changes were worse than predicting none. A melt compensates each charge and these cells don't, and the errors follow the defect's charge, by about 1 eV for each unit.", "warnings": [], "definitions": "A level is the Fermi level at which two relaxed charges are equal in energy, whatever barrier lies between them. A vertical level keeps the atoms of its first charge, and has no attraction between electron and hole. Each method's edges are its own highest filled and lowest empty levels of the same cell with nothing added. They can be tail states, and they and the film's own traps can lie on the miscoordinated atoms that a fast quench leaves. U is the level at which a charge gains an electron less that at which it loses one. It is given only at sites where every carrier is on or beside the defect, and the spin on the C changes in both steps with no bond between anions made or broken, so its mean needn't be the difference of the mean levels. A carrier counts as spread if under about half of it lies in a sphere of 15 atoms' volume. So small a cell can't hold a shallow, hydrogen-like state. A state with no unpaired electron is spin-restricted. Each method has its own state of each charge, which is the lowest that it found, except that one with a spread carrier has to be 0.7 eV lower to count, and one with a carrier trapped elsewhere 0.5 eV. Charges that weren't tried can be lower, as the film itself can trap further carriers. A bond is any contact within 0.45 Å of the covalent radii's sum that no third atom bridges at over 80°. Formation energies have the Fermi level at the method's own valence edge, and exchange atoms with graphite. They leave out what the glass itself gained, where undoing the defect shows a gain. If the C held all the change, its formal valence would be the charge. An atom's spin or share is that in its Voronoi cell.", "charges_tried": ["+4", "+3", "+2", "+1", "0", "−1", "−2", "−3", "−4"], "site": "3 of 6", "place_angstrom": [0.34, 5.13, 1.13], "the_host_cells_atoms_by_number_of_bonds_in_r2scan": {"O": {"2": 1, "3": 41, "4": 21}, "Sn": {"5": 8, "6": 13}, "Zn": {"3": 1, "4": 14, "5": 4, "6": 2}}, "structure_before_relaxing_made_from_the_r2scan_host": {"lattice_angstrom": [[10.747, 0.144, -0.182], [0.147, 10.526, 0.049], [-0.184, 0.046, 11.18]], "positions_angstrom": {"O1": [6.82, 2.32, 3.03], "O2": [4.35, 3.52, 1.99], "O3": [1.56, 0.94, 6.04], "O4": [7.08, 4.97, 2.16], "O5": [7.14, 5.18, 10.19], "O6": [6.42, 7.55, 11.11], "O7": [0.71, 6.9, 3.34], "O8": [3.23, 8.12, 7.2], "O9": [0.74, 7.63, 8.94], "O10": [10.51, 2.65, 7.23], "O11": [6.97, 9.9, 4.93], "O12": [10.38, 9.88, 4.13], "O13": [8.14, 3.71, 7.45], "O14": [9.22, 7.09, 1.08], "O15": [3.57, 2.72, 4.44], "O16": [8.65, 7.45, 4.79], "O17": [3.98, 8.42, 2.37], "O18": [5.56, 3.56, 8.51], "O19": [9.0, 10.28, 1.5], "O20": [3.34, 8.8, 10.35], "O21": [5.9, 2.5, 5.88], "O22": [1.92, 6.29, 5.55], "O23": [2.6, 9.15, 4.46], "O24": [1.3, 2.21, 9.91], "O25": [6.49, 4.95, 4.73], "O26": [5.84, 9.94, 0.78], "O27": [9.66, 2.1, 3.39], "O28": [3.05, 2.8, 7.58], "O29": [10.32, 4.84, 9.75], "O30": [8.89, 2.28, 9.84], "O31": [3.14, 5.52, 3.11], "O32": [10.57, 8.87, 6.55], "O33": [1.15, 9.35, 1.92], "O34": [1.94, 5.27, 8.32], "O35": [4.54, 6.24, 0.67], "O36": [6.33, 1.92, 11.17], "O37": [4.6, 0.31, 3.54], "O38": [4.3, 4.94, 6.59], "O39": [1.01, 3.81, 4.9], "O40": [1.94, 10.29, 8.63], "O41": [1.55, 3.63, 1.38], "O42": [9.92, 10.72, 8.69], "O43": [3.38, 4.0, 10.57], "O44": [7.91, 9.71, 10.26], "O45": [10.13, 5.88, 6.5], "O46": [10.47, 9.08, 10.67], "O47": [4.6, 10.59, 6.8], "O48": [6.67, 6.29, 7.18], "O49": [10.79, 1.36, 0.62], "O50": [6.79, 7.93, 2.67], "O51": [8.1, 8.82, 7.16], "O52": [8.65, 0.95, 5.89], "O53": [4.24, 0.82, 9.42], "O54": [1.63, 6.42, 0.53], "O55": [9.17, 5.02, 3.72], "O56": [5.76, 8.98, 8.79], "O57": [9.34, 3.94, 0.85], "O58": [4.66, 6.38, 8.94], "O59": [1.47, 1.1, 3.34], "O60": [4.83, 7.46, 4.8], "O61": [6.83, 0.99, 8.24], "O62": [3.39, 1.13, 1.27], "O63": [8.62, 7.1, 9.06], "Sn64": [8.69, 1.75, 7.75], "Sn65": [4.8, 8.21, 0.55], "Sn66": [8.45, 3.46, 2.54], "Sn67": [10.47, 0.45, 2.45], "Sn68": [0.3, 7.62, 1.49], "Sn69": [7.52, 6.29, 3.62], "Sn70": [10.86, 5.73, 4.62], "Sn71": [1.47, 1.63, 7.98], "Sn72": [6.08, 0.25, 10.08], "Sn73": [10.66, 3.22, 10.93], "Sn74": [2.84, 7.24, 4.0], "Sn75": [9.73, 8.71, 8.5], "Sn76": [3.09, 5.03, 1.15], "Sn77": [2.69, 2.49, 2.64], "Sn78": [3.8, 9.54, 8.42], "Sn79": [9.28, 0.36, 10.7], "Sn80": [6.56, 6.97, 9.16], "Sn81": [8.96, 9.43, 5.39], "Sn82": [5.5, 9.03, 3.79], "Sn83": [6.33, 4.29, 6.68], "Sn84": [3.76, 4.58, 8.67], "Zn85": [6.49, 9.94, 7.06], "Zn86": [1.63, 7.0, 7.34], "Zn87": [8.45, 6.78, 6.69], "Zn88": [1.22, 9.57, 5.7], "Zn89": [3.29, 12.52, 10.73], "Zn90": [3.48, 0.83, 5.2], "Zn91": [1.49, 9.11, 10.17], "Zn92": [2.88, 10.1, 2.59], "Zn93": [0.2, 2.08, 5.11], "Zn94": [7.9, 8.67, 1.0], "Zn95": [4.91, 1.86, 7.58], "Zn96": [9.08, 5.74, -0.34], "Zn97": [4.62, 6.89, 6.7], "Zn98": [2.78, 4.05, 5.71], "Zn99": [1.08, 5.97, 9.87], "Zn100": [5.31, 3.67, 3.74], "Zn101": [6.99, 3.27, 9.94], "Zn102": [7.03, 1.41, 4.76], "Zn103": [5.46, 1.4, 1.66], "Zn104": [10.04, 4.49, 7.8], "Zn105": [6.26, 5.5, 0.57], "C106": [0.34, 5.13, 1.13]}}, "gap_in_hse06_ev": 2.51, "gap_in_r2scan_ev": 1.28, "levels": [{"charges": "+4/+3", "above_valence_edge_in_hse06_ev": 2.44, "below_conduction_edge_in_hse06_ev": 0.07, "above_valence_edge_in_r2scan_ev": 1.48, "notes_on_hse06": ["Here a carrier lies mainly on the film's atoms beyond the defect's first neighbours at charge +3, in a trap that the film has anyway or that the defect made."]}, {"charges": "+3/+2", "above_valence_edge_in_hse06_ev": 1.88, "below_conduction_edge_in_hse06_ev": 0.63, "above_valence_edge_in_r2scan_ev": 1.0, "notes_on_hse06": ["Here a carrier lies mainly on the film's atoms beyond the defect's first neighbours at charge +3 and +2, in a trap that the film has anyway or that the defect made."]}, {"charges": "+2/+1", "above_valence_edge_in_hse06_ev": 2.6, "below_conduction_edge_in_hse06_ev": -0.09, "above_valence_edge_in_r2scan_ev": 1.75, "notes_on_hse06": ["Here it lies above the conduction edge, so charge +1 is at best metastable.", "Here a carrier lies mainly on the film's atoms beyond the defect's first neighbours at charge +2 and +1, in a trap that the film has anyway or that the defect made."]}, {"charges": "+1/0", "above_valence_edge_in_hse06_ev": 2.16, "below_conduction_edge_in_hse06_ev": 0.34, "above_valence_edge_in_r2scan_ev": 1.14, "notes_on_hse06": ["Here a carrier lies mainly on the film's atoms beyond the defect's first neighbours at charge +1 and 0, in a trap that the film has anyway or that the defect made."]}, {"charges": "0/−1", "above_valence_edge_in_hse06_ev": null, "below_conduction_edge_in_hse06_ev": null, "notes_on_hse06": ["Here there is no value, as a carrier is spread over the cell at charge −1."]}, {"charges": "−1/−2", "above_valence_edge_in_hse06_ev": null, "below_conduction_edge_in_hse06_ev": null, "notes_on_hse06": ["Here there is no value, as a carrier is spread over the cell at charge −1."]}, {"charges": "−2/−3", "above_valence_edge_in_hse06_ev": null, "below_conduction_edge_in_hse06_ev": null, "notes_on_hse06": ["Here there is no value, as a carrier is spread over the cell at charge −3."]}, {"charges": "−3/−4", "above_valence_edge_in_hse06_ev": null, "below_conduction_edge_in_hse06_ev": null, "notes_on_hse06": ["Here there is no value, as a carrier is spread over the cell at charge −3."]}, {"charges": "+4/+2", "above_valence_edge_in_hse06_ev": 2.16, "below_conduction_edge_in_hse06_ev": 0.35, "above_valence_edge_in_r2scan_ev": 1.24, "notes_on_hse06": ["Here a carrier lies mainly on the film's atoms beyond the defect's first neighbours at charge +2, in a trap that the film has anyway or that the defect made."]}, {"charges": "+2/0", "above_valence_edge_in_hse06_ev": 2.38, "below_conduction_edge_in_hse06_ev": 0.12, "above_valence_edge_in_r2scan_ev": 1.44, "notes_on_hse06": ["Here a carrier lies mainly on the film's atoms beyond the defect's first neighbours at charge +2 and 0, in a trap that the film has anyway or that the defect made."]}, {"charges": "0/−2", "above_valence_edge_in_hse06_ev": 3.63, "below_conduction_edge_in_hse06_ev": -1.12, "above_valence_edge_in_r2scan_ev": 2.65, "notes_on_hse06": ["Here it lies above the conduction edge, so charge −2 is at best metastable.", "Here a carrier lies mainly on the film's atoms beyond the defect's first neighbours at charge 0, in a trap that the film has anyway or that the defect made."]}, {"charges": "−2/−4", "above_valence_edge_in_hse06_ev": 4.13, "below_conduction_edge_in_hse06_ev": -1.63, "above_valence_edge_in_r2scan_ev": 3.01, "notes_on_hse06": ["Here it lies above the conduction edge, so charge −4 is at best metastable."]}], "vertical_levels": [{"from_charge": "−2", "to_charge": "−1", "above_valence_edge_in_hse06_ev": 1.6, "below_conduction_edge_in_hse06_ev": 0.9}, {"from_charge": "−4", "to_charge": "−3", "above_valence_edge_in_hse06_ev": 1.7, "below_conduction_edge_in_hse06_ev": 0.81}], "states_in_hse06": [{"charge": "+4", "unpaired_electrons": 0, "lowest_of_the_charges_tried_at_fermi_levels": "below 2.16 eV", "formation_energy_in_r2scan_ev": -2.94, "correction_included_in_hse06_ev": 1.66, "bonds_of_the_added_C": "O at 1.26, O at 1.28, O at 1.31 Å", "unpaired_electrons_tried_in_either_method": [0], "starts": {"HSE06": 1, "r²SCAN": 15}, "largest_force_ev_per_angstrom": 0.004, "relaxed_positions_of_atoms_that_moved_over_0.15_angstrom": {"O1": [7.02, 2.3, 3.15], "O2": [4.72, 3.18, 2.08], "O5": [6.94, 5.33, 10.49], "O6": [6.05, 7.94, 11.07], "O7": [0.57, 6.9, 3.24], "O8": [2.96, 8.24, 7.18], "O12": [10.08, 9.58, 3.71], "O14": [8.96, 7.12, 1.17], "O17": [3.83, 8.25, 2.14], "O19": [9.13, 10.12, 1.46], "O22": [1.93, 6.42, 5.39], "O23": [2.45, 9.26, 4.3], "O24": [1.27, 2.39, 9.86], "O25": [6.39, 5.04, 4.82], "O26": [5.98, 10.55, 0.89], "O31": [2.72, 5.48, 2.69], "O33": [1.05, 9.45, 1.84], "O35": [4.99, 5.86, 1.23], "O36": [6.46, 2.63, 11.05], "O38": [4.25, 5.08, 6.7], "O39": [1.01, 3.94, 5.02], "O40": [1.97, 10.4, 8.77], "O41": [1.77, 4.01, 1.36], "O43": [3.73, 3.69, 10.52], "O44": [7.7, 10.05, 10.27], "O45": [10.19, 5.99, 6.6], "O46": [10.31, 9.07, 10.58], "O48": [6.64, 6.24, 7.36], "O54": [2.11, 6.11, 0.62], "O56": [5.58, 8.66, 8.35], "O57": [9.52, 4.05, 0.92], "O58": [4.48, 6.29, 9.58], "O59": [1.48, 1.37, 3.41], "O60": [4.57, 7.42, 4.62], "O62": [3.06, 1.2, 1.26], "O63": [8.47, 7.2, 9.21], "Sn65": [4.27, 7.39, 0.27], "Sn67": [10.59, 0.62, 2.48], "Sn68": [-0.48, 8.22, 2.13], "Sn69": [7.54, 6.19, 3.75], "Sn72": [6.08, 0.83, 10.2], "Sn73": [10.5, 3.22, 10.76], "Sn74": [2.64, 7.38, 3.73], "Sn76": [5.49, 4.13, 0.46], "Sn77": [2.78, 2.64, 2.59], "Sn80": [6.4, 7.03, 9.23], "Zn86": [1.47, 6.88, 7.33], "Zn88": [1.59, 9.41, 6.04], "Zn89": [3.15, 12.35, 10.69], "Zn92": [2.92, 10.07, 2.34], "Zn93": [0.35, 2.14, 5.09], "Zn94": [7.39, 9.21, 0.93], "Zn96": [9.16, 5.95, -0.41], "Zn97": [4.28, 7.01, 6.48], "Zn100": [5.46, 3.49, 3.97], "Zn101": [7.36, 3.65, 9.52], "Zn103": [5.57, 1.33, 2.13], "Zn105": [7.0, 6.52, 1.06], "C106": [2.2, 5.24, 1.56]}}, {"charge": "+3", "unpaired_electrons": 1, "carriers": "some trapped elsewhere in the film", "formation_energy_in_r2scan_ev": -1.46, "correction_included_in_hse06_ev": 1.16, "bonds_of_the_added_C": "O at 1.25, O at 1.27, O at 1.34 Å", "shortest_new_or_shortened_unbridged_contacts_between_the_films_cations": ["Sn76–Zn105 at 3.06 Å"], "atoms_with_most_spin": [{"atom": "Sn76", "spin": 0.42, "from_the_added_atom_angstrom": 3.5, "bonds": "O at 1.99, O at 2.02, O at 2.05, O at 2.29, Zn at 3.06 Å"}], "other_minima": [{"uncorrected_energy_over_this_in_hse06_ev": 0.12, "unpaired_electrons": 1, "carriers": "some spread over the cell"}], "unpaired_electrons_tried_in_either_method": [1], "starts": {"HSE06": 3, "r²SCAN": 27}, "largest_force_ev_per_angstrom": 0.023, "relaxed_positions_of_atoms_that_moved_over_0.15_angstrom": {"O2": [4.34, 3.89, 2.09], "O3": [1.53, 1.09, 5.96], "O4": [6.95, 5.09, 2.33], "O5": [7.39, 5.24, 10.1], "O6": [6.08, 7.34, 11.2], "O7": [0.17, 7.2, 3.38], "O8": [3.43, 7.8, 7.32], "O11": [7.1, 9.98, 4.82], "O12": [10.51, 10.0, 4.14], "O14": [9.02, 7.17, 0.69], "O17": [4.1, 8.11, 2.55], "O19": [9.45, 9.92, 1.64], "O22": [1.82, 6.6, 5.26], "O23": [2.75, 9.31, 4.52], "O24": [1.17, 2.0, 9.94], "O25": [6.53, 4.79, 4.83], "O26": [5.66, 9.82, 0.73], "O27": [9.6, 2.27, 3.52], "O29": [10.64, 4.85, 9.75], "O31": [2.14, 5.58, 2.71], "O33": [1.63, 8.87, 1.98], "O35": [3.37, 6.39, 0.34], "O37": [4.65, 0.26, 3.38], "O39": [0.88, 4.02, 5.08], "O40": [1.96, 10.15, 8.37], "O41": [1.39, 3.97, 1.43], "O43": [3.33, 3.74, 10.37], "O44": [7.83, 9.83, 10.54], "O45": [10.17, 6.0, 6.64], "O47": [4.64, 10.46, 6.7], "O48": [6.57, 6.2, 7.29], "O49": [10.62, 1.45, 0.7], "O50": [7.01, 8.03, 2.68], "O53": [4.21, 0.73, 9.28], "O54": [0.85, 6.07, 0.94], "O55": [9.07, 5.13, 3.78], "O58": [4.69, 5.9, 9.43], "O59": [1.54, 1.25, 3.09], "O60": [5.67, 7.4, 4.83], "O62": [3.48, 1.35, 1.26], "O63": [8.54, 7.29, 8.95], "Sn65": [4.49, 8.08, 0.57], "Sn66": [8.38, 3.62, 2.65], "Sn67": [10.44, 0.74, 2.6], "Sn68": [-0.18, 8.02, 1.57], "Sn69": [7.29, 6.39, 3.89], "Sn70": [10.67, 5.94, 4.7], "Sn73": [10.44, 3.22, 10.82], "Sn74": [2.22, 7.64, 3.56], "Sn75": [9.85, 8.71, 8.32], "Sn76": [4.68, 4.86, 0.31], "Sn77": [2.74, 2.76, 2.5], "Sn78": [3.85, 9.43, 8.31], "Sn80": [6.44, 6.88, 9.21], "Sn84": [3.72, 4.4, 8.47], "Zn87": [8.38, 6.74, 6.84], "Zn88": [1.28, 9.74, 5.71], "Zn89": [3.22, 12.33, 10.61], "Zn92": [2.98, 10.3, 2.54], "Zn93": [-0.01, 2.3, 5.37], "Zn94": [7.57, 8.7, 0.95], "Zn95": [4.95, 1.72, 7.52], "Zn96": [9.45, 6.01, -0.93], "Zn97": [4.67, 6.79, 6.32], "Zn99": [1.64, 6.05, 10.1], "Zn100": [5.38, 3.53, 3.84], "Zn104": [10.79, 4.59, 7.77], "Zn105": [7.54, 5.85, 0.75], "C106": [1.46, 5.27, 1.71]}}, {"charge": "+2", "unpaired_electrons": 0, "carriers": "some trapped elsewhere in the film", "lowest_of_the_charges_tried_at_fermi_levels": "above 2.16 eV and below 2.38 eV", "formation_energy_in_r2scan_ev": -0.46, "correction_included_in_hse06_ev": 0.71, "bonds_of_the_added_C": "O at 1.25, O at 1.27, O at 1.34 Å", "shortest_new_or_shortened_unbridged_contacts_between_the_films_cations": ["Sn76–Zn105 at 2.91 Å"], "trapped_pairs": [{"what": "a pair of electrons", "mainly_on": [{"atom": "Sn76", "share": 0.35, "from_the_added_atom_angstrom": 3.6, "bonds": "O at 2.04, O at 2.06, O at 2.10, Zn at 2.91 Å"}]}], "other_minima": [{"uncorrected_energy_over_this_in_hse06_ev": 0.67, "unpaired_electrons": 0, "carriers": "on or beside the defect"}, {"uncorrected_energy_over_this_in_hse06_ev": 0.68, "unpaired_electrons": 2, "carriers": "some away from the defect"}], "unpaired_electrons_tried_in_either_method": [0, 2], "starts": {"HSE06": 3, "r²SCAN": 56}, "largest_force_ev_per_angstrom": 0.025, "relaxed_positions_of_atoms_that_moved_over_0.15_angstrom": {"O2": [4.27, 3.88, 2.23], "O4": [7.0, 5.13, 2.35], "O5": [7.44, 5.25, 10.02], "O6": [6.13, 7.37, 11.14], "O7": [0.18, 7.2, 3.38], "O8": [3.36, 7.92, 7.18], "O11": [7.09, 9.99, 4.83], "O12": [10.5, 10.0, 4.16], "O14": [9.02, 7.15, 0.69], "O16": [8.71, 7.42, 4.93], "O17": [4.11, 8.06, 2.53], "O19": [9.45, 9.91, 1.65], "O22": [1.85, 6.59, 5.24], "O23": [2.74, 9.32, 4.48], "O24": [1.14, 2.0, 9.97], "O25": [6.54, 4.77, 4.82], "O26": [5.64, 9.78, 0.72], "O27": [9.59, 2.28, 3.54], "O29": [10.65, 4.86, 9.76], "O31": [2.13, 5.57, 2.72], "O33": [1.64, 8.83, 1.94], "O35": [3.43, 6.3, 0.31], "O37": [4.65, 0.23, 3.35], "O39": [0.91, 3.97, 5.05], "O40": [1.95, 10.16, 8.43], "O41": [1.36, 3.95, 1.45], "O43": [3.3, 3.78, 10.37], "O44": [7.83, 9.82, 10.54], "O45": [10.24, 6.01, 6.63], "O49": [10.58, 1.46, 0.72], "O50": [7.02, 8.03, 2.68], "O51": [8.2, 8.94, 7.1], "O52": [8.8, 0.99, 5.92], "O54": [0.86, 6.06, 0.93], "O55": [9.09, 5.12, 3.83], "O57": [9.18, 3.93, 0.9], "O58": [4.62, 6.13, 9.14], "O59": [1.51, 1.2, 3.1], "O60": [5.65, 7.4, 4.84], "O62": [3.45, 1.37, 1.27], "O63": [8.57, 7.31, 8.93], "Sn65": [4.51, 7.99, 0.54], "Sn66": [8.37, 3.63, 2.68], "Sn67": [10.41, 0.74, 2.61], "Sn68": [-0.18, 8.01, 1.57], "Sn69": [7.3, 6.4, 3.92], "Sn70": [10.73, 5.9, 4.69], "Sn73": [10.42, 3.24, 10.84], "Sn74": [2.24, 7.63, 3.54], "Sn75": [9.87, 8.74, 8.34], "Sn76": [4.79, 4.71, 0.42], "Sn77": [2.7, 2.74, 2.58], "Sn78": [3.84, 9.43, 8.32], "Sn84": [3.75, 4.46, 8.5], "Zn87": [8.45, 6.73, 6.84], "Zn88": [1.29, 9.72, 5.71], "Zn89": [3.21, 12.37, 10.62], "Zn92": [2.97, 10.29, 2.5], "Zn93": [-0.03, 2.28, 5.41], "Zn94": [7.58, 8.67, 0.93], "Zn96": [9.47, 6.04, -0.94], "Zn97": [4.65, 6.79, 6.36], "Zn98": [2.72, 3.86, 5.73], "Zn99": [1.74, 6.04, 10.12], "Zn100": [5.34, 3.48, 3.91], "Zn101": [6.88, 3.36, 10.09], "Zn103": [5.52, 1.26, 1.7], "Zn104": [10.82, 4.6, 7.79], "Zn105": [7.48, 5.8, 0.69], "C106": [1.45, 5.26, 1.71]}}, {"charge": "+1", "unpaired_electrons": 1, "carriers": "some trapped elsewhere in the film", "formation_energy_in_r2scan_ev": 1.29, "correction_included_in_hse06_ev": 0.29, "bonds_of_the_added_C": "O at 1.24, O at 1.29, O at 1.30 Å", "shortest_new_or_shortened_unbridged_contacts_between_the_films_cations": ["Sn74–Zn97 at 2.78 Å", "Sn76–Zn99 at 2.87 Å"], "atoms_with_most_spin": [{"atom": "Sn76", "spin": 0.28, "from_the_added_atom_angstrom": 2.9, "bonds": "O at 1.96, O at 2.01, O at 2.05, O at 2.12, O at 2.28, Zn at 2.87 Å"}, {"atom": "Zn99", "spin": 0.2, "from_the_added_atom_angstrom": 3.5, "bonds": "O at 1.93, O at 1.94, O at 1.96, Sn at 2.87 Å"}, {"atom": "O43", "spin": 0.11, "from_the_added_atom_angstrom": 4.8, "bonds": "Zn at 1.99, Sn at 2.01, Sn at 2.02 Å"}], "trapped_pairs": [{"what": "a pair of electrons", "mainly_on": [{"atom": "Sn74", "share": 0.37, "from_the_added_atom_angstrom": 3.2, "bonds": "O at 2.05, O at 2.07, Zn at 2.78 Å"}, {"atom": "O22", "share": 0.13, "from_the_added_atom_angstrom": 3.3, "bonds": "Zn at 1.96, Sn at 1.97, Sn at 2.07 Å"}, {"atom": "O60", "share": 0.1, "from_the_added_atom_angstrom": 5.5, "bonds": "Sn at 2.00, Zn at 2.01, Sn at 2.19 Å"}]}], "other_minima": [{"uncorrected_energy_over_this_in_hse06_ev": 0.28, "unpaired_electrons": 1}], "unpaired_electrons_tried_in_either_method": [1], "starts": {"HSE06": 2, "r²SCAN": 50}, "largest_force_ev_per_angstrom": 0.009, "relaxed_positions_of_atoms_that_moved_over_0.15_angstrom": {"O2": [4.24, 3.74, 2.06], "O4": [7.12, 5.14, 2.3], "O6": [6.24, 7.53, 11.1], "O7": [0.29, 6.64, 3.0], "O8": [3.36, 7.91, 7.1], "O11": [7.15, 10.01, 4.88], "O14": [9.03, 7.21, 0.91], "O16": [8.83, 7.42, 4.84], "O17": [4.11, 8.55, 2.46], "O19": [9.2, 10.04, 1.57], "O22": [1.26, 7.05, 5.46], "O23": [2.82, 9.41, 4.63], "O24": [1.25, 2.06, 9.92], "O31": [2.17, 5.52, 2.6], "O32": [10.58, 9.05, 6.69], "O33": [1.14, 9.46, 2.05], "O35": [4.47, 6.26, 1.02], "O37": [4.84, 0.43, 3.48], "O39": [0.95, 4.07, 5.13], "O40": [1.99, 10.2, 8.48], "O41": [1.63, 3.47, 1.16], "O43": [3.71, 3.67, 10.41], "O45": [10.05, 5.96, 6.77], "O46": [10.49, 9.28, 10.61], "O48": [6.65, 6.16, 7.29], "O49": [10.58, 1.43, 0.7], "O50": [6.94, 8.03, 2.65], "O54": [1.2, 6.75, 1.02], "O55": [9.02, 5.02, 3.99], "O57": [9.42, 4.04, 0.94], "O58": [4.62, 6.25, 9.12], "O60": [5.79, 7.57, 4.95], "Sn66": [8.47, 3.64, 2.62], "Sn67": [10.51, 0.61, 2.57], "Sn68": [-0.24, 8.23, 1.46], "Sn69": [7.31, 6.42, 3.86], "Sn70": [10.59, 5.89, 4.84], "Sn74": [3.07, 7.38, 4.52], "Sn76": [3.18, 4.82, 0.68], "Sn78": [3.83, 9.41, 8.32], "Sn82": [5.7, 9.15, 3.72], "Zn87": [8.37, 6.85, 6.82], "Zn89": [3.26, 12.31, 10.68], "Zn93": [0.08, 2.3, 5.28], "Zn94": [7.66, 8.69, 0.93], "Zn97": [4.86, 6.8, 6.56], "Zn98": [2.75, 3.85, 5.8], "Zn103": [5.56, 1.26, 1.66], "Zn105": [6.27, 5.61, 0.72], "C106": [1.24, 6.25, 2.22]}}, {"charge": "0", "unpaired_electrons": 0, "carriers": "some trapped elsewhere in the film", "lowest_of_the_charges_tried_at_fermi_levels": "above 2.38 eV", "formation_energy_in_r2scan_ev": 2.43, "bonds_of_the_added_C": "O at 1.25, O at 1.27, Sn at 2.13 Å", "shortest_new_or_shortened_unbridged_contacts_between_the_films_cations": ["Sn74–Zn97 at 2.75 Å"], "trapped_pairs": [{"what": "a pair of electrons", "mainly_on": [{"atom": "Sn74", "share": 0.36, "from_the_added_atom_angstrom": 3.1, "bonds": "O at 2.06, O at 2.09, O at 2.45, Zn at 2.75 Å"}, {"atom": "O22", "share": 0.1, "from_the_added_atom_angstrom": 2.8, "bonds": "Zn at 1.96, Sn at 2.02, Sn at 2.09 Å"}]}], "unpaired_electrons_tried_in_either_method": [0, 2], "starts": {"HSE06": 1, "r²SCAN": 41}, "largest_force_ev_per_angstrom": 0.02, "relaxed_positions_of_atoms_that_moved_over_0.15_angstrom": {"O2": [4.07, 3.94, 2.25], "O4": [7.31, 5.21, 2.3], "O7": [-0.15, 5.74, 3.15], "O8": [3.38, 7.94, 7.13], "O11": [7.19, 10.05, 4.78], "O13": [8.03, 3.63, 7.55], "O14": [9.34, 7.24, 0.78], "O16": [8.8, 7.33, 4.88], "O17": [4.14, 8.54, 2.42], "O22": [1.2, 6.88, 5.34], "O23": [2.77, 9.35, 4.6], "O25": [6.18, 4.96, 4.81], "O31": [2.03, 5.81, 2.82], "O32": [10.55, 9.05, 6.6], "O34": [1.96, 5.27, 8.17], "O35": [4.54, 6.29, 1.03], "O37": [4.79, 0.39, 3.48], "O39": [0.91, 3.86, 5.25], "O40": [2.03, 10.23, 8.46], "O45": [10.01, 5.91, 6.88], "O46": [10.57, 9.2, 10.58], "O48": [6.61, 6.17, 7.29], "O50": [7.01, 7.99, 2.64], "O52": [8.8, 1.04, 5.88], "O54": [1.82, 6.51, 0.14], "O55": [8.8, 4.7, 4.4], "O58": [4.64, 6.32, 9.19], "O60": [5.85, 7.64, 4.97], "O62": [3.54, 1.3, 1.28], "Sn66": [8.49, 3.58, 2.73], "Sn68": [0.43, 7.72, 1.15], "Sn69": [7.28, 6.39, 3.93], "Sn70": [10.51, 5.62, 5.0], "Sn74": [3.05, 7.31, 4.47], "Sn76": [3.03, 5.07, 0.92], "Sn82": [5.75, 9.14, 3.65], "Zn87": [8.35, 6.86, 6.85], "Zn90": [3.43, 0.69, 5.12], "Zn91": [1.55, 9.09, 9.96], "Zn93": [-0.05, 2.12, 5.3], "Zn96": [9.05, 5.6, -0.11], "Zn97": [4.84, 6.82, 6.49], "Zn98": [2.72, 3.78, 5.89], "Zn99": [0.95, 5.92, 9.64], "Zn100": [5.25, 3.51, 3.87], "Zn102": [7.17, 1.49, 4.74], "Zn103": [5.58, 1.27, 1.67], "Zn104": [9.81, 4.42, 7.99], "Zn105": [6.3, 5.6, 0.77], "C106": [0.86, 6.22, 2.6]}}, {"charge": "−1", "unpaired_electrons": 1, "carriers": "some spread over the cell", "bonds_of_the_added_C": "O at 1.25, O at 1.27, Sn at 2.13 Å", "shortest_new_or_shortened_unbridged_contacts_between_the_films_cations": ["Sn74–Zn97 at 2.75 Å"], "atoms_with_most_spin": [{"atom": "Sn66", "spin": 0.03, "from_the_added_atom_angstrom": 4.2, "bonds": "O at 1.98, O at 2.02, O at 2.03, O at 2.04, O at 2.05 Å"}], "unpaired_electrons_tried_in_either_method": [1, 3], "starts": {"HSE06": 3, "r²SCAN": 48}, "largest_force_ev_per_angstrom": 0.016, "relaxed_positions_of_atoms_that_moved_over_0.15_angstrom": {"O2": [4.08, 3.94, 2.25], "O4": [7.32, 5.21, 2.3], "O5": [7.1, 5.16, 10.34], "O7": [-0.17, 5.76, 3.16], "O8": [3.38, 7.94, 7.13], "O11": [7.18, 10.06, 4.8], "O13": [8.04, 3.63, 7.54], "O14": [9.34, 7.24, 0.78], "O16": [8.8, 7.33, 4.89], "O17": [4.14, 8.54, 2.43], "O22": [1.2, 6.88, 5.35], "O23": [2.77, 9.33, 4.6], "O25": [6.18, 4.96, 4.8], "O31": [2.02, 5.81, 2.83], "O32": [10.55, 9.06, 6.61], "O34": [1.96, 5.27, 8.17], "O35": [4.55, 6.29, 1.04], "O37": [4.78, 0.4, 3.48], "O39": [0.91, 3.86, 5.24], "O40": [2.03, 10.23, 8.46], "O45": [10.02, 5.92, 6.89], "O46": [10.57, 9.21, 10.58], "O48": [6.61, 6.17, 7.3], "O50": [7.02, 8.01, 2.65], "O52": [8.81, 1.04, 5.87], "O54": [1.83, 6.51, 0.14], "O55": [8.8, 4.69, 4.41], "O58": [4.64, 6.32, 9.2], "O60": [5.85, 7.65, 4.98], "O62": [3.54, 1.29, 1.28], "Sn66": [8.49, 3.58, 2.73], "Sn68": [0.44, 7.72, 1.14], "Sn69": [7.28, 6.4, 3.93], "Sn70": [10.51, 5.62, 5.01], "Sn74": [3.05, 7.29, 4.47], "Sn76": [3.04, 5.07, 0.92], "Sn82": [5.74, 9.15, 3.66], "Zn87": [8.35, 6.86, 6.86], "Zn90": [3.42, 0.69, 5.12], "Zn91": [1.55, 9.11, 9.97], "Zn93": [-0.05, 2.12, 5.3], "Zn96": [9.05, 5.6, -0.12], "Zn97": [4.85, 6.82, 6.5], "Zn98": [2.72, 3.78, 5.89], "Zn99": [0.95, 5.92, 9.64], "Zn100": [5.25, 3.5, 3.87], "Zn102": [7.18, 1.49, 4.74], "Zn103": [5.57, 1.27, 1.67], "Zn104": [9.81, 4.42, 7.99], "Zn105": [6.3, 5.6, 0.77], "C106": [0.85, 6.23, 2.6]}}, {"charge": "−2", "unpaired_electrons": 0, "carriers": "on or beside the defect", "formation_energy_in_r2scan_ev": 7.73, "correction_included_in_hse06_ev": 0.22, "bonds_of_the_added_C": "O at 1.36, Sn at 2.13, Sn at 2.13, Sn at 2.22 Å", "other_minima": [{"uncorrected_energy_over_this_in_hse06_ev": 0.51, "unpaired_electrons": 2, "carriers": "some away from the defect"}], "unpaired_electrons_tried_in_either_method": [0, 2], "starts": {"HSE06": 3, "r²SCAN": 45}, "largest_force_ev_per_angstrom": 0.032, "relaxed_positions_of_atoms_that_moved_over_0.15_angstrom": {"O1": [6.95, 2.29, 2.91], "O2": [3.96, 4.07, 2.21], "O4": [7.16, 5.14, 2.23], "O7": [0.61, 5.36, 3.12], "O8": [3.47, 7.91, 7.2], "O9": [0.67, 7.58, 8.65], "O10": [10.48, 2.57, 7.39], "O11": [7.16, 10.11, 4.71], "O13": [8.06, 3.6, 7.55], "O14": [9.34, 7.15, 0.93], "O15": [3.42, 2.82, 4.48], "O16": [8.82, 7.43, 4.72], "O17": [4.1, 8.53, 2.44], "O21": [5.9, 2.39, 6.02], "O22": [1.18, 7.01, 5.32], "O23": [2.8, 9.22, 4.58], "O25": [6.37, 4.89, 4.83], "O27": [9.8, 2.18, 3.33], "O28": [3.03, 2.7, 7.7], "O31": [3.78, 6.1, 4.52], "O32": [10.51, 9.17, 6.54], "O34": [2.01, 5.24, 8.05], "O35": [4.48, 6.32, 1.0], "O38": [4.31, 4.83, 6.72], "O39": [0.81, 3.87, 5.46], "O40": [2.01, 10.14, 8.47], "O41": [1.5, 3.55, 1.2], "O45": [9.91, 5.9, 6.68], "O46": [10.58, 9.09, 10.54], "O48": [6.62, 6.16, 7.3], "O50": [6.91, 8.0, 2.58], "O51": [8.06, 8.87, 7.02], "O52": [8.76, 1.08, 5.84], "O54": [1.82, 6.73, -0.17], "O55": [8.9, 4.88, 4.07], "O58": [4.66, 6.33, 9.32], "O59": [1.61, 1.1, 3.24], "O60": [5.98, 7.65, 4.99], "O62": [3.61, 1.38, 1.31], "Sn68": [0.46, 7.65, 1.18], "Sn69": [7.31, 6.39, 3.82], "Sn70": [10.6, 5.69, 4.8], "Sn74": [2.54, 7.41, 3.82], "Sn76": [2.79, 5.27, 0.99], "Sn82": [5.68, 9.12, 3.71], "Zn86": [1.77, 7.0, 7.15], "Zn87": [8.28, 6.87, 6.68], "Zn91": [1.6, 8.76, 9.95], "Zn92": [3.01, 10.21, 2.55], "Zn93": [-0.04, 2.11, 5.29], "Zn96": [9.06, 5.65, -0.21], "Zn97": [4.66, 6.77, 6.17], "Zn98": [2.64, 3.86, 6.05], "Zn99": [0.92, 5.85, 9.49], "Zn100": [4.66, 4.44, 3.99], "Zn102": [7.0, 1.57, 4.7], "Zn103": [5.63, 1.38, 1.71], "Zn104": [9.88, 4.4, 7.8], "C106": [1.41, 6.23, 2.45]}}, {"charge": "−3", "unpaired_electrons": 1, "carriers": "some spread over the cell", "bonds_of_the_added_C": "O at 1.36, Sn at 2.13, Sn at 2.13, Sn at 2.22 Å", "atoms_with_most_spin": [{"atom": "Sn69", "spin": 0.03, "from_the_added_atom_angstrom": 5.1, "bonds": "O at 2.03, O at 2.05, O at 2.05, O at 2.08, O at 2.18, O at 2.21 Å"}], "other_minima": [{"uncorrected_energy_over_this_in_hse06_ev": 0.18, "unpaired_electrons": 1}], "unpaired_electrons_tried_in_either_method": [1], "starts": {"HSE06": 3, "r²SCAN": 47}, "largest_force_ev_per_angstrom": 0.013, "relaxed_positions_of_atoms_that_moved_over_0.15_angstrom": {"O1": [6.96, 2.28, 2.91], "O2": [3.98, 4.06, 2.2], "O4": [7.16, 5.14, 2.23], "O7": [0.61, 5.37, 3.12], "O8": [3.47, 7.91, 7.2], "O9": [0.68, 7.59, 8.66], "O10": [10.48, 2.58, 7.39], "O11": [7.15, 10.11, 4.76], "O13": [8.07, 3.61, 7.54], "O14": [9.34, 7.16, 0.94], "O15": [3.42, 2.83, 4.48], "O16": [8.84, 7.43, 4.72], "O17": [4.09, 8.53, 2.44], "O21": [5.9, 2.39, 6.02], "O22": [1.19, 7.01, 5.32], "O23": [2.81, 9.23, 4.59], "O25": [6.37, 4.88, 4.83], "O27": [9.8, 2.18, 3.33], "O28": [3.03, 2.71, 7.7], "O31": [3.79, 6.1, 4.51], "O32": [10.52, 9.17, 6.55], "O34": [2.01, 5.24, 8.05], "O35": [4.48, 6.32, 1.01], "O38": [4.31, 4.84, 6.72], "O39": [0.81, 3.88, 5.46], "O40": [2.01, 10.14, 8.47], "O41": [1.5, 3.56, 1.21], "O45": [9.92, 5.91, 6.69], "O46": [10.58, 9.09, 10.54], "O48": [6.62, 6.16, 7.3], "O50": [6.91, 8.02, 2.59], "O52": [8.78, 1.09, 5.83], "O54": [1.82, 6.74, -0.17], "O55": [8.9, 4.88, 4.08], "O58": [4.66, 6.33, 9.33], "O59": [1.61, 1.1, 3.25], "O60": [5.98, 7.65, 5.0], "O62": [3.6, 1.38, 1.3], "Sn68": [0.46, 7.65, 1.19], "Sn69": [7.32, 6.39, 3.82], "Sn70": [10.59, 5.71, 4.8], "Sn74": [2.55, 7.42, 3.81], "Sn76": [2.79, 5.27, 0.99], "Sn82": [5.67, 9.13, 3.73], "Zn86": [1.77, 7.01, 7.15], "Zn87": [8.27, 6.87, 6.68], "Zn91": [1.6, 8.78, 9.96], "Zn92": [3.02, 10.22, 2.53], "Zn93": [-0.04, 2.12, 5.3], "Zn97": [4.67, 6.77, 6.17], "Zn98": [2.64, 3.87, 6.05], "Zn99": [0.92, 5.86, 9.49], "Zn100": [4.66, 4.44, 3.98], "Zn102": [7.01, 1.57, 4.7], "Zn103": [5.63, 1.37, 1.72], "Zn104": [9.88, 4.41, 7.8], "C106": [1.42, 6.23, 2.45]}}, {"charge": "−4", "unpaired_electrons": 0, "carriers": "on or beside the defect", "formation_energy_in_r2scan_ev": 13.74, "correction_included_in_hse06_ev": 1.14, "bonds_of_the_added_C": "Zn at 1.96, Zn at 2.01, Sn at 2.04, Sn at 2.04 Å", "other_minima": [{"uncorrected_energy_over_this_in_hse06_ev": -0.47, "unpaired_electrons": 0, "carriers": "some spread over the cell"}], "unpaired_electrons_tried_in_either_method": [0], "starts": {"HSE06": 2, "r²SCAN": 30}, "largest_force_ev_per_angstrom": 0.019, "relaxed_positions_of_atoms_that_moved_over_0.15_angstrom": {"O1": [6.92, 2.16, 2.82], "O2": [4.4, 3.67, 1.94], "O4": [7.19, 4.93, 1.94], "O6": [6.69, 7.71, 10.98], "O7": [0.68, 6.74, 3.52], "O12": [10.39, 10.03, 4.29], "O14": [8.98, 7.05, 1.67], "O15": [3.48, 2.81, 4.31], "O16": [8.51, 7.53, 4.73], "O17": [3.97, 8.64, 2.31], "O20": [3.77, 8.76, 10.4], "O22": [1.89, 6.19, 5.66], "O25": [6.46, 5.05, 4.55], "O26": [6.08, 10.07, 0.78], "O31": [3.28, 5.61, 3.22], "O33": [0.82, 9.12, 2.26], "O35": [4.86, 6.23, 0.94], "O36": [6.32, 2.33, 11.08], "O37": [4.71, 0.42, 3.72], "O39": [0.88, 3.68, 5.09], "O40": [2.23, 10.46, 8.65], "O42": [10.16, 10.63, 8.73], "O43": [3.73, 4.24, 10.64], "O44": [8.1, 10.1, 10.21], "O45": [9.99, 5.82, 6.5], "O46": [9.94, 8.58, 10.78], "O49": [10.68, 1.56, 0.78], "O50": [6.56, 7.96, 2.63], "O51": [8.16, 8.97, 7.18], "O52": [8.88, 0.97, 6.0], "O53": [4.44, 0.72, 9.42], "O54": [1.58, 10.09, 0.0], "O56": [5.85, 8.78, 8.49], "O57": [9.45, 3.99, 0.97], "O59": [1.66, 0.93, 3.12], "O62": [3.59, 1.12, 1.19], "O63": [8.58, 7.02, 8.78], "Sn64": [8.79, 1.64, 7.86], "Sn65": [5.17, 8.17, 0.72], "Sn68": [0.2, 7.37, 1.6], "Sn69": [7.63, 6.37, 3.34], "Sn70": [10.83, 5.59, 4.73], "Sn72": [6.28, 0.55, 10.16], "Sn74": [2.72, 7.25, 4.15], "Sn76": [3.1, 5.25, 1.12], "Sn77": [2.78, 2.44, 2.46], "Sn78": [3.95, 9.48, 8.46], "Sn79": [9.89, 0.1, 10.78], "Zn89": [2.8, 11.41, 10.6], "Zn90": [3.24, 0.71, 5.07], "Zn91": [1.86, 8.33, 10.62], "Zn92": [2.57, 9.97, 1.9], "Zn93": [-0.17, 2.01, 5.41], "Zn94": [8.16, 8.82, 0.72], "Zn96": [8.49, 5.62, 0.38], "Zn99": [0.96, 5.88, 9.94], "Zn100": [4.83, 4.41, 3.72], "Zn101": [7.25, 3.4, 9.56], "Zn102": [6.37, 1.35, 4.48], "Zn103": [5.56, 1.47, 1.55], "Zn104": [9.86, 4.51, 7.88], "Zn105": [5.73, 4.47, 0.37], "C106": [1.71, 6.6, 0.48]}}]}